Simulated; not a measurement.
{"formula": "CuAlTeS", "space_group": "Cc", "property": "point defect", "of": {"defect": "Ho on Cu's site"}, "method": {"name": "HSE06 supercell at one k-point, with the atoms held where r²SCAN left them after a search in PBEsol, and corrected for its size, with the 4f electrons of Ho held in the core, as many as Ho³⁺ has", "program": "VASP 6.6.1, with our DFT code for the band gap and the permittivities, and pydefect 0.10.1 for the correction", "known_error": "This sort of defect wasn't checked systematically, but donors' levels deeper than 0.1 eV were 0.3 eV from measured ones on average, and anion vacancies' 0.5 eV; any level at which the 4f shell of Ho gains or loses an electron is missing, and so is any charge that needs one."}, "notes": ["Charges from +2 to −4 were calculated, in a supercell of 48 atoms whose images lie 10.5 Å apart. There, at one mean-value k-point, away from Γ, VASP relaxed 28 defect structures with PBEsol, and then, with r²SCAN, the best at each charge that the defect held. A relaxation stops, often at its first step in the second functional, once it is predicted to gain under 4 meV more in the first or 8 meV in the second, and that gain is counted. One that runs out of steps may have up to 50 meV left. The size correction (after Kumagai and Oba) uses a static permittivity of 9.3 to 9.8 by axis.", "Only the nearest neighbours are listed, so longer bonds may be left out.", "The remaining notes are on the crystal's structure and ground state.", "r²SCAN puts Cu's and Ag's filled d levels too high, so such a compound's gap is typically 0.6 to 1.1 eV too narrow, and can close."], "caution": "Some of these results are doubtful; see the notes after them.", "values": {"host_band_gap_eV": 2.48, "stable_charges": [2, 1, 0, -2], "further_charges_may_be_stable": true, "transition_levels": [{"charges": "+2/+1", "above_valence_band_eV": 1.15, "below_conduction_band_eV": 1.33}, {"charges": "+1/0", "above_valence_band_eV": 1.33, "below_conduction_band_eV": 1.15}, {"charges": "0/-2", "above_valence_band_eV": 2.32, "below_conduction_band_eV": 0.16}]}, "structure": {"cell": {"a": 8.003, "b": 8.001, "c": 6.83, "beta": 124.73}, "sites": [["Cu", "4a", 0, 0.1511, 0], ["Al", "4a", 0.0449, 0.3941, 0.4986], ["Te", "4a", 0.148, 0.121, 0.7497], ["S", "4a", 0.15, 0.3788, 0.249]], "relaxed_in": "r²SCAN", "starting_structure": "a calculated one from the Open Quantum Materials Database"}, "ground_state": {"method": "r²SCAN", "program": "our DFT code", "energy_above_hull_meV_per_atom": 45, "magnetic_order": "none"}, "notes_on_the_results": {"notes": ["VASP then ran HSE06 on six of the defect's structures and on the perfect cell, with the atoms held. Those are the states that were stable in r²SCAN or might become so, and the hybrid hasn't tested any other charge. The valence-band top is the perfect cell's highest level, moved by r²SCAN's step from its k-point to the true top, and the gap of 2.5 eV is HSE06's by our DFT code. These values leave out spin–orbit coupling, which narrows the ground state's gap by 0.02 eV.", "As the Fermi level rises through the gap, the defect's charge goes from +2 to +1, then 0, then −2. (+2/+1) lies 1.15 eV above the valence-band top and 1.33 eV below the conduction-band bottom. (+1/0) lies 1.33 eV above the valence-band top and 1.15 eV below the conduction-band bottom. (0/−2) lies 2.32 eV above the valence-band top and 0.16 eV below the conduction-band bottom. It takes more than one electron at once, but there the charge −1 lies 0.08 eV higher, so near that a negative U isn't shown.", "Counting from the valence-band top, the study from r²SCAN's energies, in the same gap, has (+2/+1) at 1.16 eV; (+1/0) at 1.43 eV; (0/−2) at 2.30 eV.", "At a charge of +2, it has 2 S at 2.53 to 2.62 Å, 2 Te at 2.90 to 3.21 Å and 1 Cu at 3.04 Å, where Cu had 2 S at 2.31 Å and 2 Te at 2.59 Å, and lies 0.9 Å off the site. At a charge of +1, with one unpaired electron and 54% of the atoms' spin on one Ho, it has 2 S at 2.59 Å, 2 Te at 2.91 to 3.18 Å, 1 Al at 3.01 Å and 1 Cu at 3.13 Å, where Cu had 2 S at 2.31 Å and 2 Te at 2.59 Å, and lies 0.9 Å off the site. At a charge of 0, it has 2 S at 2.59 to 2.64 Å, 1 Al at 2.93 Å and 2 Te at 2.96 to 3.15 Å, where Cu had 2 S at 2.31 Å and 2 Te at 2.59 Å, and lies 0.9 Å off the site, and one S atom has moved 0.7 Å away from the defect's site. At a charge of −2, it has 2 S at 2.57 to 2.81 Å, 1 Cu at 2.78 Å, 2 Te at 2.93 to 2.98 Å and 1 Al at 3.08 Å, where Cu had 2 S at 2.31 Å and 2 Te at 2.59 Å, and lies 0.5 Å off the site, and one Cu atom has moved 1.0 Å towards the defect's site.", "At a charge of −4 at least one starting structure didn't settle, or rearranged the whole cell, and is left out. The 4f electrons of Ho are held in the core, so any band edge, level or trapping that they would bring is left out. That near the conduction-band bottom, and at so high a charge, (0/−2) may not lie in the gap at all, given the error of the correction for the cell's size.", "The charge +1 is stable by only 0.09 eV, which is within this method's error, so it may not be stable at all. HSE06 often makes so wide a gap too narrow, by a few tenths of an eV or, in the widest, by over 2 eV, so levels may lie further from one edge or both than is given, and one just inside the true gap may be missed."]}, "run_times": {"this_property": ["Our DFT code, r²SCAN single point (8 atoms, 60 k-points): 6 s on 4 vCPUs (AMD EPYC 9R45).", "Our DFT code, HSE06 single point with band energies (8 atoms, 60 k-points, bands at 2 k-points): 96 s on 16 vCPUs (Intel Xeon).", "Our DFT code, r²SCAN single point with band energies (8 atoms, 5×5×5 k-mesh, bands at 4 k-points): 8 s on 4 vCPUs (AMD EPYC 9R45).", "Our DFT code, r²SCAN DFPT Γ-point phonons, permittivity and Born charges with their ground state (8 atoms, 80 k-points, 288-point k-mesh for the density and further k-points of its own for the field's response): 86 s on 16 vCPUs (AMD EPYC).", "pydefect, finite-size charge corrections, 34 runs: 1 to 3 s each on 4 vCPUs (AMD EPYC), summing to 75 s.", "Its runs, timed or not, include those on the perfect crystal, and the semilocal search for the defect's structures."]}}